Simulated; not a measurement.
{"formula": "Ta2CoSi2", "space_group": "C2/m", "property": "relaxed structure and formation energy", "method": {"name": "r²SCAN", "program": "dft", "known_error": "On magnetic metals in our tests, it missed measured formation enthalpies by 0.08 eV per atom and volumes by 2% on average. Its competing phases and elements may have used one too. Put on one zero, their energies agreed within 0.13 meV per atom in nine of ten, but about one magnetic run in fifty ended in another state."}, "notes": ["A learned potential took the relaxation's first steps, and DFT finished it. No distortion of lower symmetry was looked for, except any that an order of spins or orbitals brings, so the crystal may be unstable against one.", "The values with spin–orbit coupling rest on a further run, with no atom moved and the spins started along c. All the others leave it out.", "The hull is built from a list of measured and predicted phases of these elements, in the same method. Most of those were relaxed by a learned potential and then loosely by DFT, which in a few left the potential's cell as it was.", "In our tests the cohesive energies of 22 transition metals missed by 0.4 eV per atom on average, and a compound carries its elements' errors in proportion.", "The states at the Fermi level are averaged over about 0.1 eV.", "A label such as Ta1 counts that element's sites, in the structure's order.", "The formation energy is relative to bcc Ta, ferromagnetic fcc Co (lower in r²SCAN than its usual form) and diamond Si.", "Our list of phases has no other structure of this formula, so none was compared.", "r²SCAN puts the magnetic metals Cr, Fe and Co too low in energy beside many of their compounds, so one that has been made can seem unstable, most of all where that element is among its competing phases. In our tests, the formation energies of CoSb, Co₂P, Zr₂Co, HfCo₂, FeGe, FeSi and Cr₃Si lay about 0.1 to 0.2 eV per atom above measured ones, but those of Pt's alloys with Cr or Fe (CrPt₃, FePt, FePt₃ and Fe₃Pt) lay about as far below.", "r²SCAN can give a metal moments that are too large, or that the real one lacks, and can choose the wrong order."], "values": {"formation_energy_eV_per_atom": -0.6, "energy_above_hull_meV_per_atom": 37, "cohesive_energy_eV_per_atom": 6.59, "band_gap_eV": 0.0, "states_at_fermi_level_per_eV_per_atom": 0.28, "unenhanced_sommerfeld_coefficient_mJ_per_K2_per_mol_of_atoms": 0.66, "density_g_per_cm3": 11.37, "volume_Å3_per_atom": 13.93, "magnetic_order": "antiferromagnetic", "kind_of_order_is_decided_in_this_method": true, "net_moment_μB_per_formula_unit": 0.0, "formation_energy_with_spin_orbit_eV_per_atom": -0.601, "band_gap_with_spin_orbit_eV": 0.0, "states_at_fermi_level_with_spin_orbit_per_eV_per_atom": 0.28, "dimensions_of_bonding": 3, "is_polar": false, "nearest_neighbours_Å": {"Co–Si": 2.2, "Ta–Si": 2.58}, "neighbours": {"Ta1": "6 Si (2 at 2.58, 2 at 2.66 and 2 at 2.72 Å), 4 Co (2 at 2.74, 1 at 2.81 and 1 at 2.91 Å) and 5 Ta at 3.11 to 3.40 Å [1 more Si at 3.21 Å]", "Ta2": "6 Si at 2.61 to 2.78 Å, 2 Co at 2.93 Å and 9 Ta at 3.13 to 3.67 Å", "Co": "4 Si (2 at 2.20, 1 at 2.23 and 1 at 2.26 Å), 6 Ta at 2.74 to 2.93 Å and 2 Co at 2.85 Å", "Si1": "3 Co (2 at 2.20 and 1 at 2.23 Å), 1 Si at 2.40 Å and 5 Ta (1 at 2.61, 2 at 2.66 and 2 at 2.72 Å)", "Si2": "1 Co at 2.26 Å, 1 Si at 2.34 Å and 7 Ta at 2.58 to 2.78 Å"}, "lowest_mixture_of_other_formulas": [{"formula": "TaCoSi", "space_group": "Pnma", "share_of_atoms": 0.6, "formation_energy_eV_per_atom": -0.676, "structure_is_from": "the Materials Project"}, {"formula": "Ta5Si3", "space_group": "I4/mcm", "share_of_atoms": 0.229, "formation_energy_eV_per_atom": -0.669, "structure_is_from": "the Materials Project"}, {"formula": "TaSi2", "space_group": "P6_422", "share_of_atoms": 0.171, "formation_energy_eV_per_atom": -0.46, "structure_is_from": "the Materials Project"}], "energy_above_that_mixture_meV_per_atom": 37}, "structure": {"cell": {"a": 9.585, "b": 3.675, "c": 9.029, "beta": 118.84}, "sites": [["Ta", "4i", 0.0152, 0, 0.1792], ["Ta", "4i", 0.1919, 0, 0.6027], ["Co", "4i", 0.286, 0, 0.1343], ["Si", "4i", 0.357, 0, 0.9322], ["Si", "4i", 0.4821, 0, 0.6195]], "relaxed_in": "r²SCAN", "before_relaxation": {"source": "a calculated one from the Alexandria database", "space_group": "C2/m", "cell": {"a": 9.647, "b": 3.696, "c": 9.072, "beta": 118.72}, "sites": [["Ta", "4i", 0.0163, 0, 0.18], ["Ta", "4i", 0.1916, 0, 0.6034], ["Co", "4i", 0.2862, 0, 0.1367], ["Si", "4i", 0.3577, 0, 0.9335], ["Si", "4i", 0.4806, 0, 0.6188]]}}, "notes_on_the_results": {"notes": ["The relaxed crystal is itself among the listed phases, one from Alexandria.", "It has no gap, as the valence and conduction bands overlap, by at least 0.66 eV.", "With spin–orbit coupling it has no gap, as the valence and conduction bands overlap by at least 0.60 eV. Without it there is none, as they overlap by at least 0.66 eV. The two overlaps come from different k-points, so a change in them needn't all be the coupling's."]}, "run_times": {"relaxation_and_ground_state": ["The learned potential PET-OMat, first guess at the structure, which DFT may not use (10 atoms): 8 s on 4 vCPUs (Intel Xeon).", "r²SCAN single point, 13 runs: from 7 s (10 atoms, 240 k-points, light settings) to 3.4 min (20 atoms, 120 k-points, spin-polarised, light settings) on 4 vCPUs, summing to 14 min.", "r²SCAN single point, 5 runs (spin-polarised): from 13 s (10 atoms, 240 k-points, light settings) to 27 s (20 atoms, 120 k-points, light settings) on 16 vCPUs (AMD EPYC), summing to 96 s.", "r²SCAN relaxation (10 atoms, 300 k-points, spin-polarised, 6 steps): 89 s on 4 vCPUs (Intel Xeon Platinum 8259CL).", "r²SCAN relaxation (20 atoms, 144 k-points, spin-polarised, 5 steps): 4 s on one H100 GPU.", "r²SCAN single point with band energies, 2 runs (20 atoms, 320 k-points, spin-polarised): 31 s (bands at 25 k-points) and 51 s (bands at 232 k-points) on 16 vCPUs (AMD EPYC).", "r²SCAN single point with band energies (20 atoms, 320 k-points, bands at 33 k-points, spin-polarised): 2.3 min on 4 vCPUs (Intel Xeon Platinum 8124M).", "r²SCAN single point with density of states (20 atoms, 72 k-points, 576-point k-mesh for the density of states, spin-polarised): 41 s on 16 vCPUs (AMD EPYC).", "r²SCAN+SOC single point with density of states (20 atoms, 72 k-points, 576-point k-mesh for the density of states): 31 s on one H100 GPU.", "r²SCAN+SOC single point with band energies (20 atoms, 72 k-points, bands at 15 k-points): 11 min on 4 vCPUs (AMD EPYC 9R45).", "Together these used 2.9 vCPU-hours and 36 s of an H100."]}}